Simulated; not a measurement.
{"formula": "Hf3IrSi3", "space_group": "C2/m", "property": "Mössbauer parameters", "of": {"nucleus": "193Ir"}, "method": {"name": "r²SCAN", "program": "dft", "known_error": "These runs use's own PAW data, which differ from the ground state's."}, "notes": ["Spin–orbit coupling is left out, which can move the gradients at and beside Hf and Ir. In our tests it moved some heavy elements' by next to nothing, and Bi's in Bi₂Se₃ by over half."], "caution": "The crystal's structure or ground state is in some doubt; see the notes after the results.", "structure": {"cell": {"a": 10.009, "b": 3.908, "c": 12.693, "beta": 110.49}, "sites": [["Hf", "4i", 0.0142, 0, 0.3729], ["Hf", "4i", 0.1076, 0, 0.9205], ["Hf", "4i", 0.2433, 0, 0.2234], ["Ir", "4i", 0.263, 0, 0.592], ["Si", "4i", 0.3763, 0, 0.4506], ["Si", "4i", 0.3852, 0, 0.926], ["Si", "4i", 0.4688, 0, 0.7672]], "relaxed_in": "r²SCAN", "starting_structure": "a calculated one from the Alexandria database"}, "values": {"sites": {"Ir": {"isomer_shift_mm_per_s": 0.24, "quadrupole_splitting_mm_per_s": 2.3, "Vzz_1e21_V_per_m2": 13.7, "asymmetry": 0.72, "Vzz_axis": "at 85° to its shortest bond (to Si)"}}}, "ground_state": {"method": "r²SCAN", "program": "dft", "energy_above_hull_meV_per_atom": 44, "magnetic_order": "none"}, "notes_on_the_results": {"notes": ["The parameters are for atoms at rest. Velocities are for the γ ray of 73 keV. The splitting has the sign of eQVzz, for the ground level's tabulated quadrupole moment Q of +751 mb (Stone, IAEA, INDC(NDS)-0833, 2021).", "By Löwdin's projections in the DFT code, Ir's d orbitals hold 8.09 electrons, and dxy + dx²−y² − (dxz + dyz)/2 − dz² is +0.05, with z along the axis of Vzz. These counts move charge from anions to cations, so they compare only between sites with like neighbours, and to about 0.03 electron. A positive imbalance makes Vzz more positive, but uneven p orbitals, which aren't counted, often outweigh it.", "The isomer shift is against Ir metal, from the density at the nucleus by a straight line that is fitted to the measured shifts of 7 sites. So few sites make the known error itself unsure, and five of them are complex ions, which we calculated in salts of our own choice.", "The remaining notes are on the crystal's structure and ground state.", "Another structure of this formula, one built by analogy with a form of Sc₃IrSi₃, in space group Pnma, lies 28 meV per atom below the crystal."]}, "run_times": {"this_property": ["r²SCAN single point with electric field gradients (14 atoms, 864 k-points): 39 s on 16 vCPUs (Intel Xeon).", "r²SCAN single point with electric field gradients on a coarser k-mesh as a check (14 atoms, 432 k-points): 1.9 min on 4 vCPUs (Intel Xeon).", "r²SCAN single point (14 atoms, 432 k-points): 47 s on 16 vCPUs (Intel Xeon).", "Together these used 31 vCPU-minutes."]}}